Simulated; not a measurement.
{"step": "TiNI* + H* → TiN* + HI*", "face": "TiN(100)", "about": "Part of a network of reactions for the thermal atomic layer deposition of TiN on itself. The slab was cut from the crystal at rev-vdW-DF2's lattice (a = 4.230 Å), and is 6.4 Å thick, with its lowest 50% of atoms held and N and Ti outermost. In rev-vdW-DF2 it had the lowest surface energy of 6 endings with the film's own formula, of 6 low-index faces that aren't polar, each in its smallest cell. In rev-vdW-DF2's tests of this slab with Cl, CO and an adatom, a finer k-mesh than the energies' moved an energy of adsorption by up to 0.03 eV (1.4%), a wider cell (where the site was the same) by 0.010 eV (0.5%), and more held layers by 0.12 eV (6.2%), where the percentages are of those energies' mean size. Its low work function can bring the program's warning of density in the vacuum, but 7.5 Å more vacuum moved the energies of NH₃, NH₂ and Br by under 0.001 eV (0.1% of their binding). Vibrations are taken on a rigid slab, so by the reduced mass the stretch of a bond to one of its N, other than H's, can be a quarter or more too low.", "method": "Plane-wave PAW DFT in our DFT code. rev-vdW-DF2 made the structures and vibrations, from starts that learned potentials proposed, and r²SCAN+rVV10, optB88-vdW and RPBE are single points on those structures. optB88-vdW is close kin to rev-vdW-DF2, so their agreement shows little, and RPBE has no dispersion, so it binds large fragments too weakly. A star marks what is adsorbed. Each fragment is alone in its cell on a clean face, where a film that grows is crowded and rough. Energies are electronic, with no zero-point energy unless they say so. The slab is Ti48N48, with its lowest 48 atoms held, in a cell of 1.07 nm² by 22.5 Å, with a dipole correction. Its k-mesh is 2×2 shifted for structures and 3×3 for energies, which are extrapolated from a Gaussian smearing of 0.2 eV. Each energy had a search for lower electronic states. rev-vdW-DF2's also tested for a magnet, and the other methods have spin only where it found one. Wavenumbers are with the slab held still, so by the reduced mass the stretch of a bond to one of its atoms is too low, by up to about half where that atom is much the lighter. Reactants and products are each at their lowest found, and apart, from runs that aren't among those timed here. Atoms count as bonded within 1.22 times the sum of their covalent radii plus 0.1 Å, and hollows of different stacking aren't told apart.", "search": "The learned potential PET-MAD began 36 scans and 80 guesses with the bonds half made, and refined the lowest. DFT tried 1 of the lowest paths, and a lower one may exist. Moves between sites and conformers are taken to be faster than the step. One calculator jumped between all these structures, which is the likely cause of any warning on its trajectory's energy.", "known_errors": ["Against 15 barriers of small molecules on Ru, Rh, Ir and NiAl, derived from measurements (three are those of functionals that match molecular beams, one of them RPBE), the mean absolute error was 0.41 eV (46% of the mean size) in rev-vdW-DF2, 0.50 (55%) in r²SCAN+rVV10, 0.35 (39%) in optB88-vdW and 0.16 (18%) in RPBE. On average rev-vdW-DF2 put the 7 from the gas 0.56 eV (77%) too low, the 5 splittings on the surface 0.29 eV (31%) too low and the 3 recombinations 0.28 eV (22%) too high. In rev-vdW-DF2, 29 differences between them of over 0.2 eV (0.87 on average) were 58% off, and 86% had the right sign. So rev-vdW-DF2 missed our pass mark (0.2 eV and 25%, with differences under 50% off and 85% right in sign). RPBE met it. Trends between faces are barely tested. No measured case had a halogen, a precursor or a large ligand, or was on Mo or a silicide.", "In all 26 whole reactions that were checked against tabulated enthalpies (of metal halides, carbonyls and RuO₄), all four methods put the way from the gaseous precursor to the film too far uphill, by a mean 1.6 to 1.9 eV a molecule (47% to 57% of the mean size). Their spread doesn't show this error, and how it's shared among the steps is unknown.", "A random 162 steps were searched again on PET-MAD alone, about three times as hard and from another seed. In rev-vdW-DF2 its top was over 0.1 eV lower (about 14% of a typical barrier) in 24, and that much higher in 11. Only 10 of the lower ones were converged saddles that lead to the products, and those were at most 0.5 eV lower.", "As a test of the program alone, VASP made r²SCAN+rVV10 single points on the same structures for 1099 steps of smaller fragments without spin. Its barriers differed from our DFT code's by a mean 0.004 eV (0.6% of their mean size), and by at most 0.03."], "outcome": "On the lowest proposed path DFT found no saddle, and its products relaxed straight back to the reactants. The path may rise further, so the barrier is a lower bound for it. The top is no stationary point: DFT relaxed it with its reacting coordinates held where PET-MAD's path was highest, and with springs on any other bond within the adsorbate that was about to part.", "top_above_the_reactants_eV": {"r²SCAN+rVV10": 2.42, "optB88-vdW": 2.12, "RPBE": 2.18}, "reaction_energy_eV": {"rev-vdW-DF2": 2.19, "r²SCAN+rVV10": 2.73, "optB88-vdW": 2.3, "RPBE": 2.28, "range": "0.54 eV, 23% of their mean size (0.54 eV without RPBE)", "signs": "agree"}, "rates": {"about": "By transition-state theory, at kT/h over the highest in free energy of the top and the two sides, with no tunnelling, diffusion or count of equivalent paths. Where two fragments meet, a constant is per site, and is to be multiplied by both coverages. The adsorbate's atoms vibrate harmonically on a rigid slab, with imaginary modes and those under 50 cm⁻¹ raised to that, which understates the entropy of what is loosely bound.", "°C": [200, 300, 400], "forward": {"rev-vdW-DF2_zero_point_change_to_the_top_eV": -0.03, "rev-vdW-DF2_prefactor_over_the_top_at_300_°C_per_s": "3.0e+12", "log10_rate_constant_per_s": {"rev-vdW-DF2": [-9.8, -5.6, -2.6], "r²SCAN+rVV10": [-15.6, -10.4, -6.7], "optB88-vdW": [-11.0, -6.6, -3.5], "RPBE": [-10.8, -6.4, -3.6], "range": [5.8, 4.8, 4.1], "range_without_RPBE": [5.8, 4.8, 4.1]}}, "backward": {"rev-vdW-DF2_zero_point_change_to_the_top_eV": -0.04, "rev-vdW-DF2_prefactor_over_the_top_at_300_°C_per_s": "7.2e+11", "log10_rate_constant_per_s": {"rev-vdW-DF2": [13.0, 13.1, 13.1], "r²SCAN+rVV10": [13.0, 13.1, 13.1], "optB88-vdW": [13.0, 13.1, 13.1], "RPBE": [13.0, 13.1, 12.9], "range": [0.0, 0.0, 0.2], "range_without_RPBE": [0.0, 0.0, 0.0]}}}, "in_rev-vdW-DF2": {"apart": {"TiNI*": "Ti to 1 N and 4 Ti; I to 1 Ti; N to 1 Ti", "H*": "H to 1 Ti", "TiN*": "Ti to 1 N and 4 Ti; N to 1 Ti", "HI*": "I to 1 Ti"}, "along_the_path": {"before": {"eV_against_the_top_on_the_structures_mesh": -1.35, "parting_Ti1–I2_Å": 2.73, "forming_I2–H4_Å": 2.69, "bonded": "Ti to 1 N and 4 Ti; I to 1 Ti; N to 1 Ti; H to 1 N"}, "top": {"eV_against_the_top_on_the_structures_mesh": 0.0, "parting_Ti1–I2_Å": 4.77, "forming_I2–H4_Å": 1.76, "bonded": "Ti to 1 N and 4 Ti; I to 1 Ti; N to 1 Ti; H to 1 N"}}, "at_the_top": {"bonds_to_the_slab_Å": {"Ti1–N(s)": [1.93], "Ti1–Ti(s)": [2.74, 2.98, 3.0, 3.12], "I2–Ti(s)": [3.07], "N3–Ti(s)": [1.89], "H4–N(s)": [1.32]}, "own_bonds_Å": {"Ti1–N3": 1.73, "I2–H4": 1.76}, "bader_charge_e": -0.29, "bader_charges_e": {"Ti1": 1.1, "I2": -0.43, "N3": -1.19, "H4": 0.23}, "work_function_eV": {"clean": 3.17, "with_it": 3.93}, "d_band_centre_of_the_bonded_atoms_when_clean_eV": 0.79, "largest_move_of_a_slab_atom_Å": 0.33, "wavenumbers_cm-1": "67i 36i 9i 76 185 188 311 557 580 613 822 871", "structure_Å": "Ti1 0.00 0.00 1.95; I2 -0.48 -4.67 2.82; N3 1.70 0.31 2.03; H4 0.36 -4.35 1.30; Ti(s) -0.53 2.09 -0.09; Ti(s) 2.05 0.37 0.17; Ti(s) -2.26 -0.48 -0.13; Ti(s) 0.31 -2.17 -0.10; N(s) -0.11 -0.05 0.03; Ti(s) -1.42 -4.64 -0.11; N(s) 0.75 -4.20 0.05"}}, "notes": ["In rev-vdW-DF2, r²SCAN+rVV10, optB88-vdW, RPBE the top lies below the reactants or the products, so the barrier is only the rise to the higher of those."], "run_times": ["a search for a fragment's poses with the learned potential PET-MAD (99 atoms): 434 s on 16 vCPUs (Intel Xeon).", "a search for a step's saddles with the learned potential PET-MAD (100 atoms): 1,061 s on 16 vCPUs (AMD EPYC).", "rev-vdW-DF2 search for a saddle and its ends in our DFT code, with the learned potential PET-MAD choosing the steps (100 atoms): 1,517 s on 16 vCPUs (Intel Xeon).", "rev-vdW-DF2 relaxation of a slab in our DFT code (96 atoms): 72 s on 16 vCPUs (Intel Xeon).", "rev-vdW-DF2 single point on a slab in our DFT code, with a search for lower electronic states, 3 runs (96 to 100 atoms): 50 to 1,038 s each on 16 vCPUs (AMD EPYC, Intel Xeon).", "r²SCAN+rVV10 single point on a slab in our DFT code, with a search for lower electronic states, 2 runs (96 to 100 atoms): 131 to 473 s each on 16 vCPUs (AMD EPYC, Intel Xeon).", "optB88-vdW single point on a slab in our DFT code, with a search for lower electronic states, 2 runs (96 to 100 atoms): 53 to 105 s each on 16 vCPUs (AMD EPYC, Intel Xeon).", "RPBE single point on a slab in our DFT code, with a search for lower electronic states, 2 runs (96 to 100 atoms): 35 to 47 s each on 16 vCPUs (AMD EPYC, Intel Xeon).", "rev-vdW-DF2 force constants of an adsorbate by finite differences in our DFT code (100 atoms): 828 s on 16 vCPUs (Intel Xeon)."]}